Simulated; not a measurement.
{"formula": "K6InS4Cl", "space_group": "P6_3mc", "property": "relaxed structure and formation energy", "method": {"name": "r²SCAN+rVV10", "program": "dft"}, "notes": ["A learned potential took the relaxation's first steps, and DFT finished it. No distortion of lower symmetry was looked for, except any that an order of spins or orbitals brings, so the crystal may be unstable against one.", "The hull is built from a list of measured and predicted phases of these elements, in the same method. Most of those were relaxed by a learned potential and then loosely by DFT, which in a few left the potential's cell as it was.", "A label such as K1 counts that element's sites, in the structure's order.", "The formation energy is relative to bcc K, fcc In, orthorhombic S₈ and Cl₂ molecules.", "Our list of phases has no other structure of this formula, so none was compared.", "The gap in r²SCAN+rVV10 is typically 20 to 30% too narrow, by our tests."], "values": {"formation_energy_eV_per_atom": -1.486, "energy_above_hull_meV_per_atom": 0, "cohesive_energy_eV_per_atom": 3.3, "band_gap_eV": 3.29, "gap_is_direct": true, "least_direct_gap_eV": 3.29, "density_g_per_cm3": 2.51, "volume_Å3_per_atom": 28.3, "magnetic_order": "none", "dimensions_of_bonding": 3, "is_polar": true, "nearest_neighbours_Å": {"In–S": 2.46, "K–Cl": 2.98, "K–S": 3.21}, "neighbours": {"K1": "2 Cl at 2.98 and 3.05 Å and 4 S (2 at 3.22, 1 at 3.29 and 1 at 3.55 Å)", "K2": "6 S at 3.21 to 3.83 Å, 2 In at 3.55 and 3.81 Å and 6 K (2 at 3.78, 2 at 3.87 and 2 at 3.90 Å) [KS₆ octahedron, uneven bonds, angles 67 to 102°]", "In": "4 S (3 at 2.46 and 1 at 2.50 Å) [InS₄ tetrahedron]", "S1": "1 In at 2.50 Å and 9 K (3 at 3.22, 3 at 3.55 and 3 at 3.83 Å)", "S2": "1 In at 2.46 Å and 7 K at 3.21 to 3.45 Å", "Cl": "6 K (3 at 2.98 and 3 at 3.05 Å)"}, "lowest_mixture_of_other_formulas": [{"formula": "K3InS3", "space_group": "C2/m", "share_of_atoms": 0.583, "formation_energy_eV_per_atom": -1.274, "structure_is_by_analogy": true}, {"formula": "K2S", "space_group": "Fm-3m", "share_of_atoms": 0.25, "formation_energy_eV_per_atom": -1.27, "structure_is_from": "the Materials Project"}, {"formula": "KCl", "space_group": "Fm-3m", "share_of_atoms": 0.167, "formation_energy_eV_per_atom": -2.288, "structure_is_from": "the Materials Project"}], "energy_above_that_mixture_meV_per_atom": -44}, "structure": {"cell": {"a": 10.241, "c": 7.478}, "sites": [["K", "6c", 0.1336, 0.8664, 0], ["K", "6c", 0.4723, 0.5277, 0.3072], ["In", "2b", "1/3", "2/3", 0.6962], ["S", "2b", "1/3", "2/3", 0.0306], ["S", "6c", 0.2017, 0.7983, 0.5911], ["Cl", "2a", 0, 0, 0.2574]], "relaxed_in": "r²SCAN+rVV10", "before_relaxation": {"source": "a guess, made by putting other elements into another crystal's structure, and relaxing or resizing it with learned potentials", "space_group": "P6_3mc", "cell": {"a": 10.319, "c": 7.582}, "sites": [["K", "6c", 0.1325, 0.8675, 0], ["K", "6c", 0.4705, 0.5295, 0.3172], ["In", "2b", "1/3", "2/3", 0.709], ["S", "2b", "1/3", "2/3", 0.0395], ["S", "6c", 0.2024, 0.7976, 0.6006], ["Cl", "2a", 0, 0, 0.2583]]}}, "notes_on_the_results": {"notes": ["The relaxed crystal is itself among the listed phases, one built by analogy with a form of K₆InTe₄Cl.", "No moments survive from a start with parallel spins.", "The band gap is direct, at Γ."], "on_the_method": {"known_error": "On compounds with a large volume per atom in our tests, it missed measured formation enthalpies by 0.06 eV per atom and volumes by 1.7% on average. Its competing phases and elements may have used any of our builds. Put on one zero, their energies agreed within 0.13 meV per atom in nine of ten, but about one magnetic run in fifty ended in another state."}}, "run_times": {"relaxation_and_ground_state": ["The learned potential PET-MAD, first guess at the structure, which DFT may not use (24 atoms): 11 s on 4 vCPUs (AMD EPYC).", "r²SCAN+rVV10 single point, 2 runs (24 atoms): 6 s (80 k-points) and 8 s (3×3×3 k-mesh, spin-polarised) on 16 vCPUs (AMD EPYC).", "r²SCAN+rVV10 relaxation (24 atoms, 3×3×3 k-mesh, 6 steps): 9 s on 16 vCPUs (AMD EPYC).", "r²SCAN+rVV10 single point with band energies (24 atoms, 3×3×3 k-mesh, bands at 24 k-points): 11 s on 16 vCPUs (AMD EPYC).", "r²SCAN+rVV10 single point with band energies (24 atoms, 3×3×3 k-mesh, bands at 3 k-points): 13 s on 4 vCPUs (AMD EPYC).", "Together these used 11 vCPU-minutes."]}}